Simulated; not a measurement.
{"formula": "Zn3O(SO4)2", "space_group": "P2_1/m", "property": "dielectric response", "method": {"name": "r²SCAN perturbation theory, at 0 K", "program": "dft", "known_error": "In our tests against measurements, in r²SCAN, electronic permittivities of main-group and closed-shell compounds were typically 4% too high (65 crystals), and static ones under 20 were 4% off (85, mostly measured at room temperature)."}, "notes": ["The indices and the reflectance, at normal incidence, hold well below the gap and above the vibrations, and the polarisability is by Clausius and Mossotti's relation. A single permittivity is a mean over directions, and the single index and the reflectance follow from the mean electronic permittivity. The principal indices are listed lowest first, and the birefringence is their spread.", "Tensors have x along a and y in the plane of a and b, and a Born tensor is that of the atom at its site's listed position, with a row for each direction of the field. An element's sites are numbered in the structure's order.", "The listed frequencies are harmonic, at Γ and transverse, with each degenerate set given once, and a negative one is imaginary. Stability away from Γ wasn't calculated.", "The remaining notes are on the crystal's structure and ground state.", "The gap in r²SCAN is typically 20 to 30% too narrow, by our tests."], "caution": "Some of these results are doubtful; see the notes after them.", "values": {"static_permittivity": 9.9, "electronic_permittivity": 2.81, "ionic_permittivity": 7.09, "refractive_index": 1.68, "principal_refractive_indices": [1.668, 1.671, 1.688], "birefringence": 0.02, "reflectance_below_the_gap": 0.064, "electronic_polarisability_Å3_per_formula_unit": 15.5, "static_permittivity_tensor": [[8.15, 0, 0.61], [0, 14.0, 0], [0.61, 0, 7.57]], "electronic_permittivity_tensor": [[2.78, 0, 0], [0, 2.85, 0], [0, 0, 2.79]], "born_charges_e": [{"site": "Zn1", "mean": 2.32, "tensor": [[2.48, 0.13, 0.07], [-0.19, 2.29, 0], [-0.06, 0.02, 2.18]]}, {"site": "Zn2", "mean": 2.39, "tensor": [[2.21, 0, -0.05], [0, 2.52, 0], [-0.22, 0, 2.43]]}, {"site": "Zn3", "mean": 2.39, "tensor": [[2.2, 0, 0.16], [0, 2.52, 0], [0.05, 0, 2.43]]}, {"site": "S1", "mean": 3.72, "tensor": [[3.68, 0, -0.59], [0, 3.89, 0], [0.63, 0, 3.58]]}, {"site": "S2", "mean": 3.88, "tensor": [[3.87, 0, 0.16], [0, 3.87, 0], [-0.07, 0, 3.9]]}, {"site": "O1", "mean": -1.78, "tensor": [[-1.61, 0, -0.03], [0, -1.89, 0], [0.07, 0, -1.85]]}, {"site": "O2", "mean": -1.52, "tensor": [[-0.97, 0, 0.05], [0, -0.95, 0], [-0.31, 0, -2.66]]}, {"site": "O3", "mean": -1.48, "tensor": [[-2.39, 0, 0.66], [0, -0.87, 0], [0.33, 0, -1.19]]}, {"site": "O4", "mean": -1.59, "tensor": [[-2.91, 0, -0.32], [0, -0.92, 0], [-0.17, 0, -0.94]]}, {"site": "O5", "mean": -1.56, "tensor": [[-0.92, 0, -0.35], [0, -0.93, 0], [-0.28, 0, -2.84]]}, {"site": "O6", "mean": -1.71, "tensor": [[-1.38, -0.47, 0.43], [-0.5, -2.39, 0.59], [0.49, 0.52, -1.35]]}, {"site": "O7", "mean": -1.67, "tensor": [[-1.44, -0.57, -0.31], [-0.66, -2.38, -0.34], [-0.48, -0.36, -1.17]]}], "infrared_active_frequencies_cm-1": [35, 41, 49, 79, 97, 104, 117, 118, 133, 142, 157, 158, 176, 197, 219, 231, 237, 242, 245, 287, 327, 392, 402, 449, 494, 511, 524, 580, 588, 603, 612, 634, 650, 659, 1008, 1022, 1054, 1072, 1126, 1164, 1198, 1224], "permittivity_that_each_adds": [0.53, 0.3, 0.0, 0.15, 0.09, 0.69, 0.37, 0.29, 1.49, 0.44, 0.39, 0.36, 0.26, 0.01, 0.25, 0.0, 0.17, 0.21, 0.11, 0.05, 0.04, 0.0, 0.0, 0.01, 0.01, 0.11, 0.15, 0.01, 0.0, 0.02, 0.01, 0.01, 0.09, 0.02, 0.0, 0.01, 0.11, 0.07, 0.04, 0.06, 0.09, 0.08], "other_optical_frequencies_cm-1": [-21, 24, 73, 92, 93, 98, 112, 118, 129, 129, 162, 199, 211, 224, 234, 239, 249, 306, 403, 423, 436, 470, 503, 518, 567, 587, 604, 610, 621, 631, 655, 1011, 1027, 1046, 1097, 1118, 1155, 1173, 1214], "highest_polar_longitudinal_frequency_cm-1": 1301}, "structure": {"cell": {"a": 7.397, "b": 6.651, "c": 7.934, "beta": 117.83}, "sites": [["Zn", "2a", 0, 0, 0], ["Zn", "2e", 0.1662, 0.25, 0.7778], ["Zn", "2e", 0.3743, 0.25, 0.2572], ["S", "2e", 0.5556, 0.25, 0.7143], ["S", "2e", 0.8489, 0.25, 0.3], ["O", "2e", 0.1301, 0.25, 0.008], ["O", "2e", 0.3983, 0.25, 0.5135], ["O", "2e", 0.4529, 0.25, 0.8351], ["O", "2e", 0.6333, 0.25, 0.2556], ["O", "2e", 0.9775, 0.25, 0.506], ["O", "4f", 0.1085, 0.5698, 0.7869], ["O", "4f", 0.3108, 0.5703, 0.2422]], "relaxed_in": "r²SCAN", "starting_structure": "a measured one from the Crystallography Open Database"}, "ground_state": {"method": "r²SCAN", "program": "dft", "energy_above_hull_meV_per_atom": 6, "magnetic_order": "none"}, "notes_on_the_results": {"notes": ["Of the 7.09 that the ions add to the mean permittivity, 1.49 comes from the vibration at 133 cm⁻¹ (kinetic energy 61% Zn and 36% O) and 0.69 from that at 104 cm⁻¹ (80% O and 15% Zn).", "The lowest optical vibration's kinetic energy is 99% O, and the highest one's 63% O and 37% S.", "The lowest frequency is too near zero to tell whether the crystal would distort, since for such a vibration a real one under 32 cm⁻¹ can't be told from an imaginary one.", "By site, the lowest vibration's kinetic energy is 36% O6, 28% O4 and 21% O5.", "The structure's symmetry forbids piezoelectricity."]}, "run_times": {"this_property": ["r²SCAN DFPT Γ-point phonons, permittivity and Born charges with their ground state (28 atoms, 36 k-points, further k-points of its own for the field's response): 91 s on 16 vCPUs (AMD EPYC)."]}}